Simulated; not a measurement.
{"material": "amorphous Sn₀.₆Nb₀.₄O₁.₃₄N₀.₅₇ on Si", "family": "amorphous insulators on silicon, germanium and other cubic channels", "design": {"channel": "Si", "host": "Sn", "guest": "Nb", "share": 0.4, "nitrogen": 0.3}, "what": "one cell of amorphous Sn₀.₆Nb₀.₄O₁.₃₄N₀.₅₇", "formula": "Nb15Sn22N21O50", "method": "Quenched from the melt with the learned potential PET-MAD, which also gave the vibrations, and relaxed with its cell in r²SCAN (our DFT code). The gap with vibrations is from one snapshot, so its difference from the gap at rest is noisy. A gap is at Γ. It passes over one filled level for every 20 anions, and up to as many empty ones that are spread over fewer than ten atoms. The optical permittivity is from r²SCAN in VASP.", "check_against_measurements": {"summary": "This method failed its check, against internal photoemission from one group on 12 channels and photoemission from seven groups on silicon. Between channels, a change in the insulator's conduction edge over the channel's valence edge was 0.68 eV off (root mean square), where 0.5 was allowed and predicting no change gives 0.70. A change of insulator was 0.69 eV off for electrons, against 0.64, and 0.87 for holes, against 0.92. Without silica, both were about twice as far off as predicting no change. Against internal photoemission, the conduction edges of insulators other than silica lay 0.5 eV too low on silicon, on average, and 0.5 eV too high on germanium. Barriers for holes were 0.7 eV too high on average, and Al₂O₃'s and HfO₂'s on silicon 0.9 to 2.3 eV too high. Nine of the alloy channels weren't compared, SiGe among them. The channel's gap, which the barrier for electrons subtracts, is unchecked, as are the density, the permittivity and the bonds.", "properties": {}}, "caveats": ["By our own rule, a cell is partly crystallised if its cations' strongest Bragg peak is over half a perfect crystal's. Glassy ones have 0.15 to 0.4 of it, and some lie between.", "The hybrid's gaps of these glasses can miss those of real films by about 2 eV either way. Silica's is 9.9 eV against a measured 8.9 (Afanas'ev and Stesmans, 2000)."], "quench_ps": 14.7, "partly_crystallised": false, "density_g_cm3": 5.419, "optical_permittivity_zz": 5.339, "gap_ev": {"r2scan": 2.231, "hse06": 2.964, "dielectric_dependent_pbe0": 3.223, "dielectric_dependent_pbe0_with_vibrations": 3.152}, "cations": {"Nb": {"anions_around": 5.4, "median_bond_angstrom": 1.999}, "Sn": {"anions_around": 5.273, "median_bond_angstrom": 2.093}}, "largest_force_left_ev_angstrom": 0.022, "structure_from_learned_potential": {"lattice_angstrom": [[11.688, 0.0, 0.0], [0.0, 11.688, 0.0], [0.0, 0.0, 11.688]], "sites_fractional": [["O", 0.9258, 0.236, 0.0696], ["Nb", 0.3409, 0.2938, 0.2791], ["N", 0.3249, 0.6755, 0.9609], ["O", 0.9735, 0.668, 0.1489], ["Sn", 0.7098, 0.0359, 0.6073], ["Nb", 0.9923, 0.3975, 0.3949], ["N", 0.4748, 0.0258, 0.1588], ["O", 0.0184, 0.3644, 0.5645], ["Nb", 0.0386, 0.0863, 0.3414], ["O", 0.4225, 0.1742, 0.3521], ["O", 0.1516, 0.9645, 0.2947], ["O", 0.423, 0.8343, 0.7565], ["Sn", 0.1772, 0.072, 0.8356], ["O", 0.7388, 0.6384, 0.1915], ["O", 0.6326, 0.4752, 0.0764], ["O", 0.7363, 0.3977, 0.7745], ["Sn", 0.487, 0.8038, 0.3789], ["Sn", 0.7881, 0.2101, 0.4014], ["N", 0.6721, 0.0253, 0.9618], ["N", 0.8806, 0.0685, 0.3437], ["O", 0.3964, 0.6847, 0.296], ["O", 0.2984, 0.6037, 0.5152], ["O", 0.2708, 0.4363, 0.9163], ["O", 0.5228, 0.3714, 0.8316], ["N", 0.2512, 0.5885, 0.1734], ["Nb", 0.961, 0.6467, 0.9945], ["Sn", 0.8875, 0.3629, 0.9445], ["O", 0.1093, 0.1869, 0.7271], ["N", 0.8099, 0.3726, 0.4851], ["O", 0.2559, 0.8536, 0.5577], ["N", 0.857, 0.1463, 0.5739], ["O", 0.8476, 0.5327, 0.9682], ["O", 0.6039, 0.4867, 0.3389], ["Sn", 0.2574, 0.5819, 0.3473], ["Sn", 0.8071, 0.7523, 0.5868], ["Sn", 0.7852, 0.1312, 0.0702], ["O", 0.343, 0.0846, 0.8086], ["N", 0.9097, 0.9572, 0.7492], ["O", 0.1184, 0.4956, 0.7441], ["N", 0.609, 0.6406, 0.869], ["Sn", 0.6073, 0.5146, 0.75], ["O", 0.8993, 0.0094, 0.9964], ["Sn", 0.3869, 0.464, 0.5656], ["O", 0.1974, 0.728, 0.7442], ["O", 0.6567, 0.0962, 0.4298], ["N", 0.7106, 0.0216, 0.1864], ["O", 0.95, 0.331, 0.7841], ["O", 0.3834, 0.5828, 0.7195], ["Sn", 0.0485, 0.8257, 0.7626], ["Nb", 0.119, 0.3522, 0.6859], ["O", 0.5473, 0.0105, 0.6576], ["Sn", 0.5722, 0.1204, 0.2725], ["Sn", 0.3143, 0.0025, 0.223], ["Nb", 0.6277, 0.2546, 0.8414], ["N", 0.7938, 0.6511, 0.4354], ["O", 0.0403, 0.0862, 0.1642], ["Sn", 0.6617, 0.6402, 0.0374], ["Sn", 0.2427, 0.5828, 0.831], ["O", 0.4922, 0.7505, 0.5361], ["Nb", 0.4769, 0.9988, 0.7998], ["N", 0.9361, 0.7798, 0.9047], ["O", 0.4954, 0.9055, 0.9423], ["Sn", 0.0098, 0.0626, 0.6121], ["Sn", 0.3485, 0.735, 0.6317], ["O", 0.1244, 0.4759, 0.3923], ["N", 0.6145, 0.8655, 0.282], ["N", 0.7471, 0.8961, 0.5002], ["Sn", 0.0431, 0.9116, 0.0734], ["Nb", 0.8584, 0.6573, 0.285], ["O", 0.2678, 0.3572, 0.6261], ["O", 0.0473, 0.3877, 0.0315], ["Nb", 0.7648, 0.9264, 0.3374], ["O", 0.1055, 0.6013, 0.9529], ["O", 0.2384, 0.1576, 0.2221], ["O", 0.1239, 0.9316, 0.9129], ["Sn", 0.4709, 0.7401, 0.8953], ["Nb", 0.0937, 0.2299, 0.1084], ["O", 0.0364, 0.9419, 0.4747], ["Nb", 0.8123, 0.909, 0.9006], ["Nb", 0.5907, 0.9161, 0.0965], ["Nb", 0.6015, 0.3959, 0.2096], ["N", 0.5937, 0.0861, 0.8883], ["N", 0.7383, 0.2678, 0.9621], ["N", 0.521, 0.7428, 0.0904], ["O", 0.7307, 0.8073, 0.0137], ["Nb", 0.3529, 0.7172, 0.1187], ["O", 0.7252, 0.6068, 0.6456], ["N", 0.7913, 0.9227, 0.7318], ["Sn", 0.6916, 0.5147, 0.4884], ["N", 0.5567, 0.4574, 0.5897], ["N", 0.6911, 0.2574, 0.2507], ["O", 0.2811, 0.8617, 0.1279], ["O", 0.0114, 0.2667, 0.3022], ["Nb", 0.1722, 0.862, 0.4269], ["O", 0.3448, 0.9085, 0.3658], ["O", 0.9136, 0.495, 0.2989], ["O", 0.2032, 0.3472, 0.1771], ["O", 0.8801, 0.823, 0.2922], ["Sn", 0.8289, 0.3064, 0.6565], ["O", 0.3467, 0.42, 0.3912], ["O", 0.9682, 0.7418, 0.6352], ["Sn", 0.195, 0.4757, 0.0593], ["O", 0.1306, 0.9717, 0.697], ["O", 0.6817, 0.2017, 0.6934], ["O", 0.0917, 0.1518, 0.4793], ["O", 0.1595, 0.1739, 0.9775], ["O", 0.1454, 0.7194, 0.3724], ["N", 0.4536, 0.333, 0.1795]]}, "structure_after_r2scan": {"lattice_angstrom": [[11.445, 0.055, 0.145], [0.055, 11.794, -0.158], [0.145, -0.158, 11.581]], "sites_fractional": [["O", 0.8984, 0.2558, 0.1007], ["Nb", 0.3291, 0.2994, 0.2702], ["N", 0.3214, 0.6686, 0.9614], ["O", 0.9692, 0.667, 0.146], ["Sn", 0.7226, 0.0471, 0.6003], ["Nb", 0.9734, 0.4095, 0.41], ["N", 0.4677, 0.0292, 0.137], ["O", 0.0456, 0.3286, 0.5572], ["Nb", 0.0437, 0.1036, 0.3364], ["O", 0.4221, 0.1932, 0.3456], ["O", 0.1286, 0.9605, 0.2852], ["O", 0.4292, 0.8275, 0.7533], ["Sn", 0.19, 0.0838, 0.8691], ["O", 0.7229, 0.6415, 0.193], ["O", 0.6513, 0.4595, 0.074], ["O", 0.7318, 0.3967, 0.775], ["Sn", 0.4618, 0.8279, 0.3938], ["Sn", 0.7824, 0.2263, 0.3598], ["N", 0.6736, 0.0241, 0.9578], ["N", 0.8888, 0.0644, 0.3496], ["O", 0.3905, 0.6955, 0.3034], ["O", 0.2986, 0.6001, 0.5171], ["O", 0.253, 0.4349, 0.9114], ["O", 0.5137, 0.3604, 0.8287], ["N", 0.2478, 0.586, 0.1775], ["Nb", 0.9479, 0.6726, 0.9901], ["Sn", 0.8752, 0.3766, 0.9434], ["O", 0.1253, 0.1797, 0.7358], ["N", 0.8403, 0.4214, 0.5249], ["O", 0.3145, 0.8567, 0.5253], ["N", 0.8806, 0.1435, 0.5992], ["O", 0.838, 0.5472, 0.9593], ["O", 0.6234, 0.4455, 0.3371], ["Sn", 0.2406, 0.5938, 0.3532], ["Sn", 0.7802, 0.7543, 0.5917], ["Sn", 0.7742, 0.1336, 0.0675], ["O", 0.3539, 0.0866, 0.811], ["N", 0.9067, 0.9346, 0.7369], ["O", 0.1296, 0.4976, 0.7215], ["N", 0.5977, 0.622, 0.8731], ["Sn", 0.5892, 0.503, 0.7471], ["O", 0.91, 0.0231, 0.9775], ["Sn", 0.3837, 0.4544, 0.5544], ["O", 0.2052, 0.723, 0.726], ["O", 0.666, 0.11, 0.4289], ["N", 0.7286, 0.9921, 0.1677], ["O", 0.9591, 0.3426, 0.7874], ["O", 0.3924, 0.5776, 0.7187], ["Sn", 0.0457, 0.8035, 0.7217], ["Nb", 0.1284, 0.3448, 0.6884], ["O", 0.5522, 0.0101, 0.6472], ["Sn", 0.5536, 0.0895, 0.2885], ["Sn", 0.2943, 0.0051, 0.1801], ["Nb", 0.6252, 0.2468, 0.8293], ["N", 0.7746, 0.6572, 0.4321], ["O", 0.0253, 0.0973, 0.1612], ["Sn", 0.6712, 0.6264, 0.0287], ["Sn", 0.239, 0.582, 0.827], ["O", 0.5094, 0.7351, 0.5259], ["Nb", 0.4826, 0.991, 0.7908], ["N", 0.9831, 0.8022, 0.8952], ["O", 0.5132, 0.8974, 0.9303], ["Sn", 0.0264, 0.0542, 0.6432], ["Sn", 0.3617, 0.7271, 0.6254], ["O", 0.0941, 0.5107, 0.4107], ["N", 0.5893, 0.9117, 0.306], ["N", 0.7547, 0.901, 0.4972], ["Sn", 0.042, 0.9264, 0.085], ["Nb", 0.8477, 0.6502, 0.2835], ["O", 0.2845, 0.342, 0.6305], ["O", 0.0215, 0.4033, 0.0428], ["Nb", 0.7743, 0.9335, 0.3364], ["O", 0.0897, 0.6006, 0.9445], ["O", 0.2269, 0.1617, 0.2202], ["O", 0.2021, 0.9962, 0.0175], ["Sn", 0.4697, 0.7355, 0.8963], ["Nb", 0.0693, 0.2484, 0.1181], ["O", 0.072, 0.8875, 0.5646], ["Nb", 0.8354, 0.9054, 0.8942], ["Nb", 0.5881, 0.9219, 0.0922], ["Nb", 0.597, 0.3756, 0.1956], ["N", 0.6004, 0.0805, 0.8817], ["N", 0.749, 0.2557, 0.9386], ["N", 0.5303, 0.7449, 0.0863], ["O", 0.7816, 0.7693, 0.9906], ["Nb", 0.3597, 0.7067, 0.1251], ["O", 0.6892, 0.6165, 0.6454], ["N", 0.7834, 0.9203, 0.7268], ["Sn", 0.6885, 0.5163, 0.4921], ["N", 0.5543, 0.4387, 0.581], ["N", 0.6631, 0.2192, 0.21], ["O", 0.2803, 0.8392, 0.1421], ["O", 0.033, 0.2689, 0.3209], ["Nb", 0.1807, 0.8919, 0.4331], ["O", 0.3348, 0.9486, 0.3442], ["O", 0.8945, 0.4882, 0.2964], ["O", 0.1866, 0.3585, 0.1756], ["O", 0.8745, 0.8151, 0.2948], ["Sn", 0.8399, 0.3081, 0.6577], ["O", 0.3244, 0.4221, 0.3869], ["O", 0.9333, 0.7009, 0.6457], ["Sn", 0.177, 0.4855, 0.0574], ["O", 0.127, 0.9657, 0.7635], ["O", 0.6759, 0.209, 0.6742], ["O", 0.1186, 0.071, 0.4811], ["O", 0.1343, 0.2097, 0.9764], ["O", 0.1548, 0.7478, 0.3817], ["N", 0.437, 0.3489, 0.1654]]}, "run_times": ["r²SCAN and HSE06 on the channel's crystal in our DFT code (8 atoms): 26 s on 16 vCPUs (Intel Xeon).", "melt, quench and vibrations of the glass with PET-MAD, 6 runs (108 atoms): 4,852 to 5,040 s each on 4 vCPUs (AMD EPYC).", "r²SCAN relaxation of the glass in our DFT code, 5 runs (108 atoms): 619 to 843 s each on 16 vCPUs (AMD EPYC, Intel Xeon).", "levels of the glass in our DFT code, once with HSE06 and twice with dielectric-dependent PBE0, 5 runs (108 atoms): 309 to 1,122 s each on 16 vCPUs (AMD EPYC, Intel Xeon).", "r²SCAN relaxation of the glass in our DFT code, with no result: 568 s on 16 vCPUs (AMD EPYC).", "melt and quench of the insulator on the channel with PET-MAD, 10 runs (224 atoms): 521 to 1,847 s each on 16 vCPUs (AMD EPYC, Intel Xeon).", "r²SCAN relaxation of the stack in our DFT code, 10 runs (224 atoms): 160 to 383 s each on 16 vCPUs (AMD EPYC, Intel Xeon)."]}